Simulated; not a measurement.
{"formula": "NaCuTiS3", "space_group": "Pnma", "property": "point defect", "of": {"defect": "Na on Cu's site"}, "method": {"name": "r²SCAN supercell at one k-point, searched from several starting structures in PBEsol, corrected for its size, and set against HSE06's band edges", "program": "VASP 6.6.1, with our DFT code for the band edges and the permittivity, and pydefect 0.10.1 for the correction"}, "notes": ["Charges from +2 to −2 were calculated, in a supercell of 72 atoms whose images lie 9.6 Å apart. There, at one mean-value k-point, away from Γ, VASP relaxed 15 defect structures with PBEsol, and then, with r²SCAN, the best at each charge that the defect held. A relaxation stops, often at its first step in the second functional, once it is predicted to gain under 4 meV more in the first or 8 meV in the second, and that gain is counted. One that runs out of steps may have up to 50 meV left. The size correction (after Kumagai and Oba) uses a static permittivity of 10 to 74 by axis, from our DFT code's perturbation theory with r²SCAN. That functional gives this crystal a direct gap of only 0.29 eV, so the permittivity is a rough one, from a coarse k-mesh that avoids the points of high symmetry.", "An electron that might trap itself beside it wasn't sought. Only the nearest neighbours are listed, so longer bonds may be left out.", "The remaining notes are on the crystal's structure and ground state.", "r²SCAN puts Cu's and Ag's filled d levels too high, so such a compound's gap is typically 0.6 to 1.1 eV too narrow, and can close."], "caution": "Some of these results are doubtful; see the notes after them.", "structure": {"cell": {"a": 12.886, "b": 3.572, "c": 9.587}, "sites": [["Na", "4c", 0.234, 0.25, 0.0421], ["Cu", "4c", 0.4885, 0.25, 0.5947], ["Ti", "4c", 0.0116, 0.25, 0.3258], ["S", "4c", 0.0948, 0.25, 0.5653], ["S", "4c", 0.3665, 0.25, 0.761], ["S", "4c", 0.401, 0.25, 0.3728]], "relaxed_in": "r²SCAN", "starting_structure": "a calculated one from the Materials Project"}, "values": {"stable_charges": null, "transition_levels": null, "formation_energy_with_fermi_level_at_valence_band_top_eV": null, "formation_energy_with_fermi_level_in_mid_gap_eV": null}, "ground_state": {"method": "r²SCAN", "program": "our DFT code", "energy_above_hull_meV_per_atom": 0, "magnetic_order": "none"}, "notes_on_the_results": {"notes": ["The band edges are HSE06's, by our DFT code, 1.0 eV apart. Aligned by the mean electrostatic potential, HSE06's valence-band top lies 0.42 eV below r²SCAN's, and its conduction-band bottom 0.24 eV above r²SCAN's, whose gap is 0.29 eV with the supercell's settings. Unless it is said below, a deep level stays put while those edges move, so its depth changes by that edge's shift.", "The defect's levels aren't settled, since the search for a trapped hole found only one that has at most a quarter of its orbital on any one atom, and whose depth this method can't give.", "What follows is what came out all the same, and none of it is settled. The states that are counted give no level in the gap.", "At a charge of 0, it has 4 S at 2.44 to 2.48 Å and 2 Cu at 2.60 Å, where Cu had 4 S at 2.24 to 2.41 Å and 2 Cu at 2.56 Å.", "Formation energy, not settled: 1.93 eV with the Fermi level in mid-gap (1.93 eV at the valence-band top and 1.93 eV at the conduction-band bottom), under the conditions of growth that favour the defect most, with chemical potentials, counted from the elements at 0 K, of −1.56 eV for Na and 0.00 eV for Cu, in equilibrium with solid Na₂TiS₃ (structure by analogy). Under the conditions that favour it least, it costs 0.36 eV more.", "Not every starting structure settled in the search for a distortion that traps a hole at a charge of 0, so a lower state at a charge of +1 may have been missed.", "These further numbers aren't settled. At a charge of +1 the search for a trapped hole found one that is bound by 0.02 eV, but only 11% of it lies on its leading atom. The distortion that traps the hole costs 0.30 eV, so that its light would peak at 0.64 eV."], "on_the_method": {"known_error": "This sort of defect wasn't checked systematically, but donors' levels deeper than 0.1 eV were 0.4 eV from measured ones on average, and anion vacancies' 0.6 eV; formation energies were 0.5 eV off for Schottky and Frenkel pairs, nearly all in halides, and a like calculation of neutral oxygen vacancies was 0.8 eV off."}}, "run_times": {"this_property": ["Our DFT code, r²SCAN single point (24 atoms, 20 k-points): 12 s on 4 vCPUs (AMD EPYC).", "Our DFT code, HSE06 single point with band energies, 2 runs (24 atoms, 48 k-points): 2.6 min (bands at 1 k-point) and 3.3 min (bands at 5 k-points) on 32 vCPUs (AMD EPYC).", "Our DFT code, HSE06 single point (24 atoms, 48 k-points): 2.5 min on 32 vCPUs (AMD EPYC).", "Our DFT code, r²SCAN single point with band energies (24 atoms, 48 k-points, bands at 4 k-points): 13 s on 4 vCPUs (AMD EPYC).", "Our DFT code, r²SCAN DFPT permittivity and Born charges with their ground state (24 atoms, 24 k-points): 6.5 min on 16 vCPUs (AMD EPYC).", "Our DFT code, r²SCAN DFPT Γ-point phonons with their ground state (24 atoms, 24 k-points): 51 min on 16 vCPUs (AMD EPYC).", "pydefect, finite-size charge corrections, 14 runs: 2 to 4 s each on 4 vCPUs, summing to 44 s.", "Its runs, timed or not, include those on the perfect crystal, and any on an element, but not those behind its hull of competing phases."]}}